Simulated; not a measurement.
{"formula": "ScRhGe", "space_group": "P4/nmm", "property": "plasma frequency and Fermi velocity", "method": {"name": "r²SCAN", "program": "The DFT code and BoltzTraP2 26.3.1", "known_error": "In our tests on 28 metals, its plasma frequencies missed the measured ones by 13% in the median and were mostly too high, most of all in the magnets Fe and FeSn, at 1.7 and 2.6 times the measured."}, "notes": ["BoltzTraP2 interpolated the bands from 180 irreducible k-points. The sums over the Fermi surface are at 300 K, without spin–orbit coupling. The plasma frequency is Drude's, unscreened. All electrons are taken to have one mean free path λ, which isn't calculated. Correlations that make electrons heavier are left out."], "caution": "The crystal's structure or ground state is in some doubt; see the notes after the results.", "structure": {"origin_choice": 2, "cell": {"a": 4.014, "c": 6.464}, "sites": [["Sc", "2c", 0.25, 0.25, 0.3105], ["Rh", "2a", 0.75, 0.25, 0], ["Ge", "2c", 0.25, 0.25, 0.7588]], "relaxed_in": "r²SCAN", "starting_structure": "a guess, made by putting other elements into a known structure and scaling its cell"}, "values": {"plasma_frequency_eV": 3.12, "rms_fermi_velocity_1e5_m_per_s": 3.89, "resistivity_times_mean_free_path_1e-16_ohm_m2": 20.6, "lowest_plasma_frequency_eV": 2.77, "highest_plasma_frequency_eV": 3.72, "resistivity_times_mean_free_path_along_best_axis_1e-16_ohm_m2": 16.2, "resistivity_times_mean_free_path_along_worst_axis_1e-16_ohm_m2": 23.7}, "ground_state": {"method": "r²SCAN", "program": "dft", "energy_above_hull_meV_per_atom": 102, "magnetic_order": "none"}, "notes_on_the_results": {"notes": ["The plasma frequency is 2.77 eV in the ab plane and 3.72 along c, with a root mean square of 3.12. On their own k-mesh, these sums have 0.43 states per eV and atom at the Fermi level.", "The resistivity times λ is 23.7 × 10⁻¹⁶ Ω m² in the ab plane and 16.2 along c, with a harmonic mean of 20.6.", "The remaining notes are on the crystal's structure and ground state.", "The crystal's relaxation moved far from the starting structure.", "The crystal lies 102 meV per atom above another structure of this formula, one from the Materials Project in space group P-62m."]}, "run_times": {"this_property": ["r²SCAN single point with band energies, 3 runs (6 atoms, 392 k-points): from 15 s (bands at 75 k-points) to 30 s (bands at 320 k-points) on 4 vCPUs (Intel Xeon), summing to 64 s.", "BoltzTraP2, band interpolation and Boltzmann transport, 2 runs (6 atoms, 4 bands): 3 s (75 irreducible k-points) and 3 s (180 irreducible k-points) on 4 vCPUs (AMD EPYC).", "Together these used 4.7 vCPU-minutes."]}}